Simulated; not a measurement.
{"property": "core-level binding energies and their shifts (XPS)", "surface": "amorphous SiO₂ with 4.1 OH per nm²", "species": "What this step leaves on the surface.", "step": "Later ligand exchange, on amorphous SiO₂ with 4.1 OH per nm²: first ZrCp(NMe₂)₃ binds at O–H and loses NMe₂ as HNMe₂; then the grafted group loses NMe₂ as HNMe₂ to another O–H; and in this step the grafted group loses NMe₂ as HNMe₂ to another O–H", "equation": "O–H* + (O)₂Zr(C₅H₅)(NMe₂)* → (O)₃Zr(C₅H₅)* + HNMe₂", "notation": "A star marks what is bound to the surface. The atoms before a grafted atom count the surface's hydrogens that its ligands have taken, and it may be bonded to more. Cp is cyclopentadienyl and NMe₂ is dimethylamido.", "molecules": ["ZrCp(NMe₂)₃, (cyclopentadienyl)tris(dimethylamido)zirconium", "HNMe₂, dimethylamine"], "series": ["Core levels after a step on several surfaces: first ZrCp(NMe₂)₃ binds at X–H and loses NMe₂ as HNMe₂; then the grafted group loses NMe₂ as HNMe₂ to another X–H; and in this step the grafted group loses NMe₂ as HNMe₂ to another X–H, changing the surface", "Core levels after a step on amorphous SiO₂ with 4.1 OH per nm²: first M(C₅H₅)(NMe₂)₃ binds at O–H and loses NMe₂ as HNMe₂; then the grafted group loses NMe₂ as HNMe₂ to another O–H; and in this step the grafted group loses NMe₂ as HNMe₂ to another O–H, changing the central atom M", "Core levels after a step on amorphous SiO₂ with 4.1 OH per nm²: first a precursor of Zr binds at O–H and loses NMe₂ as HNMe₂; then the grafted group loses NMe₂ as HNMe₂ to another O–H; and in this step the grafted group loses NMe₂ as HNMe₂ to another O–H, changing the rest of the precursor", "Core levels after a step on amorphous SiO₂ with 4.1 OH per nm²: ZrCp(NMe₂)₃ loses one NMe₂ after another, the first as it arrives from the gas, changing the number of ligands already lost"], "slab": "The slab was cut from a glass that the learned potential PET-MAD-S 1.6 quenched from the melt, and that r²SCAN+rVV10 relaxed to zero stress. Its lower part is held, and the cut bonds there are capped with H or OH. That potential chose which silanols to condense, and annealed the top, and r²SCAN+rVV10 then chose among several forms. Here its cell has 60 O, 29 Si, 14 H, Zr and 5 C in all, on 1.45 nm², which makes 0.69 of the added species per nm². This is one patch of 1.5 nm² of one glass, whose sites differ from each other and from other patches'. It has strained small rings, and hollows about 5 Å deep. The clean face is metastable, as a rearranged form of a slab of 101 atoms lies about 1.6 eV lower in r²SCAN+rVV10.", "definition": "A binding energy is the energy that takes one electron out of that atom's core shell, with the other electrons relaxed and the nuclei held, as in the main line of an X-ray photoelectron spectrum (XPS). It counts from the clean face's vacuum level, with the substrate's own lines held where they are on the clean face, as spectra are aligned in practice. A measured spectrum counts from the sample's Fermi level, and so lies several eV lower, so it's the distances between the lines here, the substrate's included, that compare with one. A shift is this line less the other, so that a positive one is a higher binding energy. Its initial-state part is the change in the depth of the shell's Kohn–Sham level without a hole, and its final-state part is the rest, which is negative where the hole is better screened. Satellites, multiplets and vibrations are left out.", "method": "Plane-wave PAW DFT in VASP 6.6.1, in r²SCAN, HSE06 and PBEsol, all on that one structure, with a cutoff of 450 eV, real-space projectors, Gaussian smearing of 0.05 eV, the Γ point, and the Coulomb kernel cut off across the vacuum. The PAW files are O, Si_GW, H, Zr_sv and C. Each energy is the difference of two self-consistent total energies, with and without the hole (ΔSCF). The hole is spherical and has no spin, and the rest of the core is frozen. The runs have no spin. The electron leaves the slab. Our own classical correction turns the thin slab, with a hole in every cell, into a thick solid with one hole. It treats the hole as a charge in a layered dielectric (after Komsa and Pasquarello, Phys. Rev. Lett. 110, 095505, 2013), whose permittivity is the slab's own answer to a field in r²SCAN. With a hole the bands' fillings are held, with few or no empty bands, so VASP's warnings of too few bands and of their order are expected. The energy is minimised until a step gains under 3 meV, or for at most 16 steps (twice, if those still gain over 30), in PBEsol from the ground state's orbitals, and then in each other functional from the last one's. That aims at the state which grows out of the ground state, though where the hole pulls an empty level down, electrons can drift into it. Charges are Bader's, from critic2, and count the hole's own. They're only a rough guide to a shift, since a hole makes its atom's basin swell, and the border between two atoms of one element moves easily. So a species' gain of Bader electrons overstates what the hole draws from the slab, most of all where its atom is bonded to the surface. A bond here is a distance within about 0.4 Å of the sum of two covalent radii.", "scale": "The calculation gives only differences, so each functional is made to match one measured line of each element, which no shift depends on: Zr 3d5/2 at 178.8 eV from the Fermi level in zirconium (as given by the X-Ray Data Booklet), with HSE06 made to match r²SCAN on ZrCl4 gas instead; C 1s at 290.84 eV in CH4 gas (as given by Wang and Chong, 2025); O 1s at 539.9 eV in H2O gas (as given by Ozaki et al., 2016); Si 2p3/2 at 107.1 eV in SiH4 gas (our estimate from the 107.3 eV that Ozaki et al., 2016 give for Si 2p, which we take for the doublet's centre). ", "known_errors": "Our lab check was on OH, water and small molecules on oxides, half of them on TiO₂. r²SCAN missed 14 measured shifts between two lines of one element in one sample by 0.30 eV on average, or 11% of their mean size (HSE06 by 0.31 eV and PBEsol by 0.29 eV), and by 1.1 at most, and had the right sign in 14 of the 14 of 0.2 eV or more. It missed 4 distances between lines of unlike elements by 0.34 eV on average, or 0.16% (HSE06 by 0.26 eV and PBEsol by 0.53 eV), and by 0.5 at most. That met our own marks. It had no case like this one, with such a species on this sort of substrate, so these values' errors may be larger. A transition metal's own line in a compound is less sure: r²SCAN missed 6 measured shifts of Ti, Cr, Fe and Co between gases by 0.45 eV on average, or 18% (HSE06 by 0.30 eV). The scale of Zr is set in a metallic crystal, and carries over to other materials less well. On such scales r²SCAN's binding energies of gases were off from measurements by -0.1 to +0.1 eV for Sn, -1.2 to -0.3 eV for Ti, -1.1 to -0.3 eV for Cr, +0.3 to +0.4 eV for Fe and +0.2 to +0.9 eV for Co (at most 0.3%), and no other element was tested. A distance between such a line and another element's has that error too, and shifts between like compounds should be surer. On the molecules by which we chose the PAW files, r²SCAN's shifts differed on average from those of all-electron PySCF, whose whole core relaxes, by 0.05 eV for Zr (2%; 4 molecules; 0.05 eV in the final-state part alone), 0.05 eV for C (1%; 10 molecules; 0.03 eV in the final-state part alone), 0.03 eV for O (2%; 8 molecules; 0.05 eV in the final-state part alone) and 0.18 eV for Si (7%; 6 molecules; 0.11 eV in the final-state part alone). In tests on a few insulators and semiconductors, a line moved by 0.03 eV on average and 0.16 at most with the holes twice as far apart, at the same coverage (21 holes, in PBEsol); by 0.03 eV on average and 0.10 at most with a thicker slab (9 holes, in PBEsol); by 0.01 eV on average and 0.08 at most with a finer k-mesh (15 holes, in PBEsol); by 0.03 eV on average and 0.13 at most with a cutoff of 600 eV and exact projectors (9 holes, in r²SCAN). Between our thin slabs of one compound, the distance of the substrate's own lines from each other varies by up to about 0.4 eV (0.7 in SrTiO₃). No shift of a surface species from a free molecule was checked against measurements, and such a one also has the error of the face's vacuum level. The lines are for this coverage, and include the field of the species in the other cells. In three PBEsol tests outside metals, a quarter of the coverage moved a line by 0.14 to 0.37 eV, or 14 to 27% of the species' change to the vacuum level. A line also depends on its structure: bonds 0.02 Å shorter moved one molecule's Hf 4f by 0.22 eV.", "substrate": {"about": "Its own lines are of a hole on one atom near the clean slab's middle, which is only 5 Å under its outermost atoms, moved by their initial-state shifts to the mean of that element's atoms there.", "binding_energy_eV": {"Si 2p3/2": {"r²SCAN": 108.86, "HSE06": 108.91, "PBEsol": 108.59}, "O 1s": {"r²SCAN": 538.2, "HSE06": 538.17, "PBEsol": 538.16}}, "standard_deviation_of_those_atoms'_levels_in_r²SCAN_eV": {"Si": 0.18, "O": 0.16}, "electronic_permittivity_in_the_slab's_middle_in_r²SCAN": 2.3, "change_of_the_vacuum_level_from_the_clean_face's_in_r²SCAN_eV": -0.39}, "lines": [{"line": "Zr 3d5/2", "atom": "Zr1", "which_is": "Zr in C5H5Zr, bonded to 5 C, and to 3 O of the surface", "atoms_like_it_with_itself": 1, "bond_lengths_ang": {"C": [2.51, 2.51, 2.52, 2.52, 2.53], "surface O": [2.0, 2.01, 2.03]}, "height_over_the_clean_face's_outermost_heavy_atom_ang": 0.0, "binding_energy_eV": {"r²SCAN": 187.89, "HSE06": 187.87, "PBEsol": 187.59}, "shifts": [{"from": "free ZrCp(NMe2)3's Zr bonded to 3 N and 5 C", "eV": {"r²SCAN": 2.43, "HSE06": 2.47, "PBEsol": 2.4}, "initial-state_part_in_r²SCAN_eV": 2.57, "final-state_part_in_r²SCAN_eV": -0.14}], "in_r²SCAN": {"bader_charge_without_and_with_the_hole_e": [2.49, 2.45], "species'_gain_of_bader_electrons_with_the_hole": 0.54, "correction_for_the_hole's_images_already_included_eV": 2.43}}, {"line": "C 1s", "atom": "C2", "which_is": "C in C5H5Zr, bonded to H, 2 C and Zr", "atoms_like_it_with_itself": 5, "bond_lengths_ang": {"H": [1.08], "C": [1.41, 1.41], "Zr": [2.53]}, "height_over_the_clean_face's_outermost_heavy_atom_ang": 2.4, "binding_energy_eV": {"r²SCAN": 290.54, "HSE06": 290.68, "PBEsol": 290.57}, "shifts": [{"from": "free ZrCp(NMe2)3's C bonded to H, 2 C and Zr", "eV": {"r²SCAN": 0.71, "HSE06": 0.73, "PBEsol": 0.68}, "initial-state_part_in_r²SCAN_eV": 1.08, "final-state_part_in_r²SCAN_eV": -0.37}], "in_r²SCAN": {"bader_charge_without_and_with_the_hole_e": [-0.18, -1.28], "species'_gain_of_bader_electrons_with_the_hole": 0.2, "range_of_the_like_atoms'_initial-state_shifts_from_this_one_eV": [-0.07, 0.04], "correction_for_the_hole's_images_already_included_eV": 2.54}}, {"line": "O 1s", "atom": "O3", "which_is": "surface O bonded to Si, and to Zr of the species", "atoms_like_it_with_itself": 3, "bond_lengths_ang": {"Si": [1.61], "species Zr": [2.0]}, "height_over_the_clean_face's_outermost_heavy_atom_ang": -0.5, "binding_energy_eV": {"r²SCAN": 536.93, "HSE06": 536.92, "PBEsol": 536.99}, "shifts": [{"from": "the substrate's own line", "eV": {"r²SCAN": -1.27, "HSE06": -1.25, "PBEsol": -1.18}, "initial-state_part_in_r²SCAN_eV": -0.62, "final-state_part_in_r²SCAN_eV": -0.65}], "in_r²SCAN": {"bader_charge_without_and_with_the_hole_e": [-1.46, -0.84], "range_of_the_like_atoms'_initial-state_shifts_from_this_one_eV": [-0.15, 0.14], "correction_for_the_hole's_images_already_included_eV": 2.34}}], "agreement_of_the_functionals": {"shifts_whose_sign_they_agree_on": 3, "shifts_whose_sign_they_disagree_on": 0, "their_mean_span": "0.07 eV, or 5% of the shifts' mean size"}, "clean_face's_top_atoms'_binding_energies_in_r²SCAN_eV": ["O bonded to H and Si, 0.0 Å deep: 537.80", "O bonded to H and Si, 0.4 Å deep: 538.92", "O bonded to 2 Si, 2.8 Å deep: 538.15"], "structure": {"about": "In Å, with z along the outward normal. The atoms with lines are numbered, and the rest of the species and the slab's nearest atoms follow.", "cell_ang": [[12.048, 0.0, 0.0], [-0.184, 12.041, 0.0], [0.0, 0.0, 23.0]], "atoms": ["Zr1 0.00 0.00 0.00", "C2 0.11 -0.82 2.40", "O3 1.20 1.48 -0.59", "C -0.24 1.43 2.07", "C 0.74 0.45 2.37", "C -1.26 -0.63 2.08", "C -1.47 0.76 1.88", "H -0.07 2.49 1.96", "H 1.79 0.64 2.53", "H 0.59 -1.77 2.56", "H -2.00 -1.40 1.97", "H -2.41 1.23 1.62", "Si 0.80 2.84 -1.37", "O -1.38 0.65 -1.31", "O 0.46 -1.93 -0.43", "H -3.56 0.35 -0.25", "O -3.26 2.27 -0.64", "O 1.14 2.63 -2.98", "O -0.79 3.17 -1.28", "O 1.64 4.13 -0.81", "O -3.58 -0.61 -0.13", "Si -0.31 -2.57 -1.69", "O 0.11 -1.58 -2.89", "Si -1.98 2.11 -1.64", "O -1.90 -2.36 -1.39", "H -3.93 2.92 -0.85", "Si 2.65 2.61 -3.56"]}, "run_times": ["the ground state of a slab in VASP, in PBEsol and then r²SCAN and then HSE06, with its answer to a field (109 atoms): 1,009 s on 16 vCPUs (AMD EPYC).", "a core hole of a slab in VASP, in PBEsol and then r²SCAN and then HSE06, 3 runs (109 atoms): 557 to 767 s each on 16 vCPUs (AMD EPYC, Intel Xeon)."]}